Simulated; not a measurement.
{"formula": "La3Mg2Ge4", "space_group": "C2/m", "property": "optical response and colour of a metal", "method": {"name": "r²SCAN", "program": "dft", "known_error": "In our tests on 21 metals, its reflectance near 633 nm missed the measured one by 4 percentage points in the median, but by 19 to 28 in copper, TiN and AuAl₂, and in an earlier test by 38 in VN."}, "notes": ["The spectrum is that of independent particles, without local fields or spin–orbit coupling. The free electrons' damping isn't calculated, but taken as 0.1 eV. The transitions between bands are smeared by 0.1 eV, and their lifetimes, which would smooth peaks and dips, are left out.", "A reflectance is a flat surface's at normal incidence, and the colour is that of its mirror reflection in daylight. They and ε are means over polarisations. The film is free-standing and has that mean ε, and the sunlight is AM1.5G. The sphere is far smaller than the wavelength, and a value for a range is a mean over photon energy. The dip is the lowest clear local minimum from 390 to 750 nm, and its place is only rough.", "r²SCAN misplaces the f levels of La, so the transitions from or to them are unreliable.", "The lowest plasmon is taken as the first energy at which ε₁ rises through zero with an ε₂ under 2, or under 5 if that zero is sharp. The strongest peak of energy loss can lie far higher. Over 8 eV ε₁ often grazes zero, so the plasmon can be many eV wide, and another zero could have counted. Its energy hasn't been tested against measurement."], "structure": {"cell": {"a": 12.251, "b": 4.346, "c": 8.989, "beta": 112.48}, "sites": [["La", "2a", 0, 0, 0], ["La", "4i", 0.3888, 0, 0.3126], ["Mg", "4i", 0.3066, 0, 0.6497], ["Ge", "4i", 0.0891, 0, 0.3874], ["Ge", "4i", 0.28, 0, 0.9431]], "relaxed_in": "r²SCAN", "starting_structure": "a calculated one from the Alexandria database"}, "values": {"unscreened_plasma_energy_of_free_electrons_eV": 2.36, "least_unscreened_plasma_energy_over_polarisations_eV": 1.61, "polarisation_of_plasmon_and_onset": "in the direction in which the crystal conducts best", "lowest_plasmon_eV": 13.43, "interband_onset_eV": null, "reflectance_percent": {"450 nm": 52, "550 nm": 49, "633 nm": 49, "650 nm": 48}, "permittivity_at_633_nm": {"ε1": 10, "ε2": 20}, "dip_in_reflectance": {"wavelength_nm": 720, "reflectance_percent": 47}, "interband_ε2": {"0.5 eV": 20, "0.75 eV": 24, "1 eV": 22, "1.25 eV": 23, "1.5 eV": 21, "2 eV": 20, "3 eV": 17, "5 eV": 7.8}, "colour_CIELAB": {"L*": 76, "a*": 0, "b*": -2, "C*": 2}, "sunlight_absorbed_by_an_opaque_piece_percent": 50, "daylight_through_a_10_nm_film_percent": 22, "width_of_hyperbolic_range_eV": 0.02, "absorption_of_a_small_sphere_in_water_um2_per_um3": {"400 to 700 nm": 12, "700 to 1350 nm": 4.5}, "mean_interband_ε2_from_800_to_2500_nm": 22}, "ground_state": {"method": "r²SCAN", "program": "dft", "energy_above_hull_meV_per_atom": 38, "magnetic_order": "none"}, "notes_on_the_results": {"notes": ["The free electrons' plasma energy is 2.36 eV (3.1 along b, 2.1 at 8° from c and 1.6 nearly perpendicular to the bc plane). The plasmon is given for light polarised in the direction in which the crystal conducts best. That polarisation's ε₁ first rises through zero at 0.50 eV, but with an ε₂ of 20 that is too damped to count as a plasmon. The lowest zero that is sharp, or has little loss, is the plasmon at 13.43 eV.", "Up to 8 eV, the mean ε₂ of the transitions between bands has local peaks of 24 at 1.2 eV and 21 at 2.5 eV. For light polarised in the direction in which the crystal conducts best, the ε₂ of the transitions between bands is already over 1 at 0.3 eV, the lowest energy that is looked at, so no onset is given. A clear window, in which it stays under 1 just above the plasmon, is looked for only where the plasmon lies under 5 eV.", "At 633 nm, depending on the polarisation, the reflectance runs from 45 to 51%, a contrast of 6 points.", "The absorption of a small sphere of it in water has no strong, clear peak between 0.5 and 5 eV, but rises to 71 μm² per μm³ by 5 eV. The sphere's plasmon needs ε₁ near −3.5 and a small ε₂.", "From 2.72 eV to 3.86 eV, ε₁ is negative for one polarisation and positive for another, and that is the widest of several such stretches. But to count as hyperbolic it has to be larger in size than ε₂ in both, and no such range is 0.05 eV wide. Within that stretch it comes nearest at 3.16 eV, where ε is −2.0 + 16i along b and 1.9 + 15i at 46° from a."]}, "run_times": {"this_property": ["r²SCAN single point with independent-particle optics (9 atoms, 288 k-points, 153 bands, k·p interpolation between the k-points): 2.6 min on 4 vCPUs (AMD EPYC)."]}}